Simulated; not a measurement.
{"formula": "RaO", "space_group": "Fm-3m", "property": "relaxed structure and formation energy", "method": {"name": "r²SCAN", "program": "dft", "known_error": "On oxides and halides in our tests, it missed measured formation enthalpies by 0.07 eV per atom and volumes by 1% on average."}, "notes": ["A learned potential took the relaxation's first steps, and DFT finished it. No distortion of lower symmetry was looked for, except any that an order of spins or orbitals brings, so the crystal may be unstable against one.", "The values with spin–orbit coupling rest on a further run, with no atom moved. All the others leave it out.", "The hull is built from a list of measured and predicted phases of these elements, in the same method. Most of those were relaxed by a learned potential and then loosely by DFT, which in a few left the potential's cell as it was.", "The formation energy is relative to bcc Ra and O₂ molecules.", "Nearly all the compounds of Ra from which the hull is built are copies of like elements' compounds, so a missing competing phase is likelier than usual.", "Radium has no stable isotope, so this crystal is radioactive.", "The gap in r²SCAN is typically 20 to 30% too narrow, by our tests.", "With spin–orbit coupling a gap in r²SCAN is usually too narrow, so it needn't be nearer the real one than the gap without."], "structure": {"cell": {"a": 5.731}, "sites": [["Ra", "4a", 0, 0, 0], ["O", "4b", 0.5, 0.5, 0.5]], "relaxed_in": "r²SCAN", "before_relaxation": {"source": "a guess, made by putting other elements into another crystal's structure, with its cell estimated from like compounds, by learned potentials and a fit to DFT's volumes", "space_group": "Fm-3m", "cell": {"a": 5.731}, "sites": [["Ra", "4a", 0, 0, 0], ["O", "4b", 0.5, 0.5, 0.5]]}}, "values": {"formation_energy_eV_per_atom": -2.527, "energy_above_hull_meV_per_atom": 0, "cohesive_energy_eV_per_atom": 4.68, "band_gap_eV": 2.24, "gap_is_direct": true, "least_direct_gap_eV": 2.24, "density_g_per_cm3": 8.54, "volume_Å3_per_atom": 23.53, "magnetic_order": "none", "formation_energy_with_spin_orbit_eV_per_atom": -2.532, "band_gap_with_spin_orbit_eV": 2.11, "least_direct_gap_with_spin_orbit_eV": 2.11, "dimensions_of_bonding": 3, "is_polar": false, "nearest_neighbours_Å": {"Ra–O": 2.87}, "neighbours": {"Ra": "6 O at 2.87 Å [RaO₆ octahedron]", "O": "6 Ra at 2.87 Å"}, "lowest_mixture_of_other_formulas": [{"formula": "Ra3O2", "space_group": "I4_1md", "share_of_atoms": 0.625, "formation_energy_eV_per_atom": -1.986, "structure_is_by_analogy": true}, {"formula": "RaO2", "space_group": "I4/mmm", "share_of_atoms": 0.375, "formation_energy_eV_per_atom": -1.966, "structure_is_by_analogy": true}], "energy_above_that_mixture_meV_per_atom": -548}, "notes_on_the_results": {"notes": ["Through its 6 O, Ra shares edges with 12 Ra, and corners with 6 Ra (Ra–O–Ra 180°).", "Another structure of this formula, one built by analogy with a form of BaO, in space group P6_3/mmc, lies 4 meV per atom above the crystal, which counts as a tie, and its volume is about 4% smaller.", "The relaxed crystal is itself among the listed phases, one built by analogy with a form of BaO.", "No moments survive from a start with parallel spins.", "The band gap is direct, at X."]}, "run_times": {"relaxation_and_ground_state": ["The learned potential PET-MAD, first guess at the structure, which DFT may not use (2 atoms): 11 s on 4 vCPUs (AMD EPYC).", "r²SCAN single point, 3 runs (2 atoms): from 2 s (5×5×5 k-mesh) to 5 s (6×6×6 k-mesh, spin-polarised) on 4 vCPUs (Intel Xeon), summing to 10 s.", "r²SCAN relaxation (2 atoms, 6×6×6 k-mesh, 4 steps): 4 s on 4 vCPUs (Intel Xeon).", "r²SCAN single point with band energies, 2 runs (2 atoms, 6×6×6 k-mesh): 3 s (bands at 53 k-points) and 3 s (bands at 3 k-points) on 4 vCPUs (Intel Xeon).", "r²SCAN+SOC single point with band energies, 2 runs (2 atoms, 5×5×5 k-mesh): 8 s (bands at 7 k-points) and 14 s (with a search for the band edges over many further k-points) on 4 vCPUs (Intel Xeon).", "Together these used 3.5 vCPU-minutes."]}}